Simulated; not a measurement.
{"what": "Modifying a surface, as before an etch: added HF, on a rearranged form of amorphous Ta₂O₅ with OH", "coverage": "1 HF molecule in the cell, which is 0.8 per nm²", "series": "The coverage changes, through 1, 2, 4, 6 and 8 in the cell.", "method": "Plane-wave PAW DFT in our DFT code, with a smooth cutoff centred on 570 eV, a Γ-centred 2×2 mesh, a dipole correction, and Gaussian smearing of 0.02 eV, extrapolated to zero. Slabs and gases were relaxed in r²SCAN+rVV10. RPBE, rev-vdW-DF2 and HSE06 are single points on the r²SCAN+rVV10 structures and lattice, and of those only rev-vdW-DF2 has dispersion. The cell keeps the untreated lattice, so a modified layer can be strained. Energies have no zero-point, thermal or spin–orbit terms, and none is a barrier. Each slab's energy had a search for lower electronic states, spin-polarised ones included (a lighter one in HSE06). Each gas is the lowest of a few shapes, in each functional's own lowest spin, which needn't be the measured ground state.", "starting_surface": "Ta₂₄H₁₂O₆₆, over 127.0 Å². The slab was cut from a glass that the learned potential PET-MAD-S 1.6 quenched from the melt, and that r²SCAN+rVV10 relaxed to zero stress. Its lower part is held, and carries three split water molecules. That potential placed the water, and annealed the slab, and r²SCAN+rVV10 then chose among several forms. This is one patch of 1.3 nm² of one glass, whose sites differ from each other and from other patches'. All that, and any count in its name, describes the surface as it was first made. A further search with nothing added, on learned potentials and then in DFT, found a rearranged form, which is the start here. Its energy against the first, in eV a cell, is -1.00 in r²SCAN+rVV10, -0.46 in RPBE and -0.94 in rev-vdW-DF2. Back bonds broken: 5 Ta–O. New ones: 2 Ta–O. It has 2 fewer OH and 1 more H₂O. Some H has gone into the slab, down to 3.2 Å under the first form's top cation. Atoms other than H, N, O, S and halogens that lie over 1.2 Å from the first places that they best match: 1 Ta (up to 2.4 Å). A real surface needn't have this form.", "search": "Basin hopping with short anneals, on the learned potentials PET-MAD-XS and PET-MAD-S (1.6), which have no spin, tried 4,024 structures, with the added atoms on the surface, in its bonds and beneath it. The lowest from a search that began on the surface as it was first made was a start and a candidate too. The lowest structures with other added elements were also tried here, first on a learned potential. The surface's own atoms could move, but none was added or lost. A structure didn't count if a molecule had come off (but for a hydride that hydrogen bonds hold), if two like added atoms had bonded, if one lay among the held atoms, or if it stood over 6 Å above the starting top. DFT calculated 17 of them and relaxed 6, with PET-MAD-S choosing the optimiser's steps. The lowest in this cell needn't be the real surface's form, nor one that it can reach.", "known_errors": "This surface's values haven't been checked against measurements. On elemental metals, r²SCAN+rVV10 overbound 14 measured adatoms by a mean 12% of their bonds (0.41 eV), and RPBE erred by 5%. Against nine measured enthalpies of reactions among main-group gases, the bare electronic energies were off by a mean 2% (0.16 eV) in r²SCAN+rVV10, 8% in RPBE, 5% in rev-vdW-DF2 and 2% in HSE06. Against four of tungsten's fluorides, which also lack spin–orbit coupling, r²SCAN+rVV10 overbound by a mean 7% (0.9 eV). Removal energies haven't been checked against measurements, and aren't etch rates. They can jump by several eV between coverages, with how well the hole heals. Of about 1,600 whose remaining atoms another calculation also reached, a fifth were over 10% lower with the rest in its lowest known form. RPBE's removal energies can be far below the others'. In one test each on Si, TiN and HfO₂, relaxing the slabs in RPBE at its own volume raised them by 1, 5 and 19% (up to 0.65 eV), which closed under a fifth of that difference. A second search, twice as hard and from another seed, ended over 0.05 eV a cell above or below the first in 3 of 78 plain overlayers, and in 33 of 76 rebuilt layers. Those 33 differed by a median 3% of the mean reaction energy (0.04 eV), and four by over 10%. On the same structures and one k-point, VASP differed from our DFT code by a mean 0.7% in both 173 reaction energies (0.01 eV) and 100 removal energies (0.03 eV).", "lowest_structure_in_r²SCAN+rVV10": "The added atoms lie on the surface, and break none of its back bonds. Still whole: 0 of the 1 HF. Formed, and still on the surface: 1 H₂O (1 bonded to an atom of the surface).", "reaction_energies_eV (negative is downhill)": [{"reaction": "HF(g) → HF(surface, split or whole)", "mean_from_the_starting_surface": {"r²SCAN+rVV10": -1.41, "RPBE": -0.88, "rev-vdW-DF2": -1.25, "HSE06": -1.15}, "methods_on_its_sign": "they agree"}], "taking_off_an_atom": {"about": "The energy to take one atom of the surface into the gas, alone or with ligands from within 5 Å. PET-MAD-S ranked up to 12 unlike atoms that have enough within that reach, mostly with only their own and the nearest others, and DFT relaxed what the easiest of those left behind. That had no further search, so each value is an upper bound on its reaction's energy in this cell. A lone atom was taken from a modified site. Bonds and moves are net changes, since a like atom can drop into the hole. Only these products were tried.", "from_this_surface": [{"leaves_as": "H₂O(g)", "its_unpaired_electrons_in_r²SCAN+rVV10": 0, "energy_eV": {"r²SCAN+rVV10": 0.91, "RPBE": 0.32, "rev-vdW-DF2": 0.76, "HSE06": 0.65}, "methods_on_the_sign": "they agree", "bonds_cut": {"Ta–O": 1}, "its_ligands": "It had 2 of its 2 ligands already.", "atoms_tried": 12, "largest_move_of_the_rest_Å": 0.17}]}, "the_modified_layer": {"about": "All in r²SCAN+rVV10, as means over each group. For the surface's own atoms, two numbers are the values before and after the modification. Bonds are judged by distance. A back bond joins two of the starting surface's atoms, other than H and terminal groups, and counts as broken once it's 25% longer or another atom has gone into it. ICOHP (more negative for a stronger covalent bond, and not a bond energy) and the bond order ICOBI come from our DFT code's own, still provisional projection, and compare only between bonds of the same elements. Bader's charges are left out where their basins are in doubt. Löwdin's depend on the projection, and show only trends.", "added_atoms": [{"atoms": "1 F, bonded to 1 Ta", "height_over_those_Å": 1.62, "Bader_charge_e": -0.69, "Löwdin_charge_e": -0.44, "F–Ta": {"length_Å": 1.892, "ICOHP_eV": -6.71, "ICOBI": 0.78}}, {"atoms": "1 H, bonded to 1 O", "height_over_those_Å": 0.37, "Bader_charge_e": 0.63, "Löwdin_charge_e": 0.45, "H–O": {"length_Å": 0.964, "ICOHP_eV": -9.09, "ICOBI": 0.78}}], "lowest_and_highest_added_atom_over_the_starting_top_Å": [-2.21, -0.4], "mean_distance_to_the_nearest_like_added_atom_Å": {"F": 11.13, "H": 11.13}, "the_surface's_atoms": [{"atoms": "1 O, bonded to 1 H of the added atoms", "rise_Å": -2.22, "Bader_charge_e": [-1.19, -1.19], "change_of_Löwdin_charge_e": 0.06}, {"atoms": "1 Ta, bonded to 1 F of the added atoms", "rise_Å": 0.01, "Bader_charge_e": [3.09, 3.12], "change_of_Löwdin_charge_e": 0.05, "back_bonds_an_atom": {"before": 4.0, "kept": 4.0}, "kept_back_bonds": {"to": "O", "length_Å": [1.994, 1.981], "ICOHP_eV": [-5.85, -6.02], "ICOBI": [0.702, 0.733]}}], "broken_back_bonds_in_the_cell": 0}, "levels_eV": {"about": "The edges are the highest filled and lowest empty levels on the mesh, from the vacuum over the top face. The whole slab's are often states of its untreated back, so the upper half's take only levels with a third or more of their weight above about the starting slab's middle, and can jump by 1 eV or more as a level crosses that share. They are a thin slab's, which may be surface states, and aren't the bulk's ionisation energy or electron affinity.", "edges": {"r²SCAN+rVV10": {"before": {"whole_slab": [-7.5, -3.76], "upper_half": [-7.5, -3.62]}, "after": {"whole_slab": [-7.48, -3.74], "upper_half": [-7.48, -3.62]}}, "HSE06": {"before": {"whole_slab": [-8.31, -3.5], "upper_half": [-8.31, -3.35]}, "after": {"whole_slab": [-8.29, -3.48], "upper_half": [-8.29, -3.35]}}}, "rise_of_the_vacuum_level_over_the_held_atoms'_potential": {"r²SCAN+rVV10": -0.02, "RPBE": -0.02, "rev-vdW-DF2": -0.02, "HSE06": -0.03}}, "other_structures": {"others_that_r²SCAN+rVV10_relaxed_to_within_0.01_to_0.2_eV_a_cell": 1, "some_with_other_sites_or_bonds (which needn't be the next lowest)": [{"r²SCAN+rVV10_energy_above_this_one_eV_a_cell": 0.62, "added_atoms": "1 F bonded to 1 Ta; 1 H bonded to 1 O. Broken bonds of the surface's own: 4. New ones: 1."}]}, "structure": {"about": "Relaxed in r²SCAN+rVV10, in Cartesian Å, and without its 69 deepest atoms.", "cell": [[11.128, 0.0, 0.0], [-0.443, 11.412, 0.0], [0.0, 0.0, 32.0]], "added": ["F 5.07 0.16 14.15", "H 3.00 4.59 12.34"], "others": ["H 6.99 11.08 14.57", "O 7.03 10.79 13.65", "H 8.24 11.16 12.75", "Ta 5.39 10.97 12.53", "O 4.62 9.18 12.52", "O 2.11 4.48 11.97", "O 8.86 11.30 11.96", "H 1.92 3.53 11.95", "H 9.49 0.84 11.86", "O 6.55 1.30 11.80", "O 4.20 0.07 11.55", "O 5.73 6.86 11.44", "O 0.88 11.19 11.35", "O 8.44 6.05 11.29", "H -0.05 10.94 11.28", "O 6.53 10.16 11.13", "O 0.24 6.63 10.99", "Ta 4.26 8.14 10.98", "O 6.59 4.03 10.96", "O 3.14 6.56 10.93", "O 8.97 8.75 10.85", "O 2.66 9.12 10.67", "O 9.13 2.81 10.55", "Ta 6.77 5.78 10.40", "Ta 2.45 10.98 10.33", "Ta 7.14 2.23 10.31", "Ta 9.67 7.10 10.23", "Ta 8.08 10.33 10.10", "Ta 1.68 5.77 10.07", "O 0.79 3.93 9.85", "O 2.67 1.50 9.75", "O 9.86 11.07 9.63", "O 7.84 0.65 9.50"]}, "run_times": ["r²SCAN+rVV10 relaxation of the starting surface in our DFT code, with other functionals' single points, 2 runs (102 atoms): 768 to 1,795 s each on 16 vCPUs (AMD EPYC, AMD EPYC 9755).", "r²SCAN+rVV10 relaxations of a gas in our DFT code, with other functionals' single points, 2 runs (2 to 3 atoms): 800 to 1,851 s each on 8 vCPUs (AMD EPYC).", "relaxations with the treatment undone, on the learned potential PET-MAD-S (1.6): 46 s on 16 vCPUs (AMD EPYC 9755).", "HSE06 single points in our DFT code, from r²SCAN+rVV10's states, 2 runs (102 to 104 atoms): 68 to 123 s each on one H100.", "basin hopping on the learned potentials PET-MAD-XS and PET-MAD-S (1.6), 2 runs (104 atoms): 848 to 978 s each on 16 vCPUs (Intel Xeon).", "r²SCAN+rVV10 relaxations of a coverage's candidates in our DFT code, with other functionals' single points (104 atoms): 5,296 s on 16 vCPUs (AMD EPYC 9755).", "relaxations with a learned potential, and not DFT, 2 runs (104 atoms): 1 s each on one shared H100.", "r²SCAN+rVV10 relaxations of the surfaces that products leave behind, in our DFT code, with other functionals' single points (101 atoms): 1,480 s on 16 vCPUs (Intel Xeon 6975P-C)."]}